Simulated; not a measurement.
{"formula": "La4Ni2Ag3", "space_group": "P2/m", "property": "optical response and colour of a metal", "method": {"name": "r²SCAN", "program": "dft", "known_error": "In our tests on 21 metals, its reflectance near 633 nm missed the measured one by 4 percentage points in the median, but by 19 to 28 in copper, TiN and AuAl₂, and in an earlier test by 38 in VN."}, "notes": ["The spectrum is that of independent particles, without local fields or spin–orbit coupling. The free electrons' damping isn't calculated, but taken as 0.1 eV. The transitions between bands are smeared by 0.1 eV, and their lifetimes, which would smooth peaks and dips, are left out.", "A reflectance is a flat surface's at normal incidence, and the colour is that of its mirror reflection in daylight. They and ε are means over polarisations. The film is free-standing and has that mean ε, and the sunlight is AM1.5G. The sphere is far smaller than the wavelength, and a value for a range is a mean over photon energy. The dip is the lowest clear local minimum from 390 to 750 nm, and its place is only rough.", "r²SCAN puts the filled d bands of Ag too high, so any transitions from them begin too low, in a true metal by some tenths of an eV. r²SCAN misplaces the f levels of La, so the transitions from or to them are unreliable.", "The lowest plasmon is taken as the first energy at which ε₁ rises through zero with an ε₂ under 2, or under 5 if that zero is sharp. The strongest peak of energy loss can lie far higher. Over 8 eV ε₁ often grazes zero, so the plasmon can be many eV wide, and another zero could have counted. Its energy hasn't been tested against measurement."], "structure": {"cell": {"a": 7.474, "b": 3.781, "c": 8.117, "beta": 107.25}, "sites": [["La", "2m", 0.0808, 0, 0.7191], ["La", "2m", 0.3982, 0, 0.1984], ["Ni", "2n", 0.338, 0.5, 0.8978], ["Ag", "1b", 0, 0.5, 0], ["Ag", "2n", 0.3015, 0.5, 0.5116]], "relaxed_in": "r²SCAN", "starting_structure": "a guess, made by putting other elements into another crystal's structure, and relaxing or resizing it with learned potentials"}, "values": {"unscreened_plasma_energy_of_free_electrons_eV": 3.21, "least_unscreened_plasma_energy_over_polarisations_eV": 2.58, "polarisation_of_plasmon_and_onset": "in the direction in which the crystal conducts best", "lowest_plasmon_eV": 10.81, "interband_onset_eV": null, "reflectance_percent": {"450 nm": 46, "550 nm": 54, "633 nm": 56, "650 nm": 56}, "permittivity_at_633_nm": {"ε1": -4.3, "ε2": 15}, "dip_in_reflectance": {"wavelength_nm": 420, "reflectance_percent": 42}, "interband_ε2": {"0.5 eV": 80, "0.75 eV": 42, "1 eV": 35, "1.25 eV": 24, "1.5 eV": 22, "2 eV": 15, "3 eV": 9.7, "5 eV": 5.3}, "plasmonic_quality_−ε1/ε2_at_633_nm": 0.28, "colour_CIELAB": {"L*": 78, "a*": -2, "b*": 8, "C*": 8}, "sunlight_absorbed_by_an_opaque_piece_percent": 40, "daylight_through_a_10_nm_film_percent": 31, "width_of_hyperbolic_range_eV": 0.0, "absorption_of_a_small_sphere_in_water_um2_per_um3": {"400 to 700 nm": 22, "700 to 1350 nm": 5.9}, "mean_interband_ε2_from_800_to_2500_nm": 36}, "ground_state": {"method": "r²SCAN", "program": "dft", "energy_above_hull_meV_per_atom": 0, "magnetic_order": "none"}, "notes_on_the_results": {"notes": ["The free electrons' plasma energy is 3.21 eV (3.6 along b, 3.4 at 7° from a and 2.6 nearly perpendicular to the ab plane). The plasmon is given for light polarised in the direction in which the crystal conducts best. That polarisation's ε₁ first rises through zero at 2.97 eV, but with an ε₂ of 10 that is too damped to count as a plasmon. The lowest zero that is sharp, or has little loss, is the plasmon at 10.81 eV.", "For light polarised in the direction in which the crystal conducts best, the ε₂ of the transitions between bands is already over 1 at 0.3 eV, the lowest energy that is looked at, so no onset is given. A clear window, in which it stays under 1 just above the plasmon, is looked for only where the plasmon lies under 5 eV.", "At 633 nm, depending on the polarisation, the reflectance runs from 53 to 59%, a contrast of 6 points.", "The absorption of a small sphere of it in water has no strong, clear peak between 0.5 and 5 eV, but rises to 81 μm² per μm³ by 5 eV. The sphere's plasmon needs ε₁ near −3.5 and a small ε₂.", "From 5.27 eV to 5.60 eV, ε₁ is negative for one polarisation and positive for another, and that is the widest of several such stretches. But to count as hyperbolic it has to be larger in size than ε₂ in both, and no such range is 0.05 eV wide. Within that stretch it comes nearest at 5.44 eV, where ε is −1.4 + 6.1i along b and 0.31 + 5.2i at 23° from c."]}, "run_times": {"this_property": ["r²SCAN single point with independent-particle optics (9 atoms, 300 k-points, 150-point k-mesh for the optics, 191 bands, k·p interpolation between the k-points): 3.4 min on 4 vCPUs (AMD EPYC)."]}}